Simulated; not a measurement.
{"formula": "Sn3S4", "space_group": "R-3m", "property": "plasma frequency and Fermi velocity", "method": {"name": "r²SCAN+rVV10", "program": "The DFT code and BoltzTraP2 26.3.1", "known_error": "In our tests on 28 metals, its plasma frequencies missed the measured ones by 13% in the median and were mostly too high, most of all in the magnets Fe and FeSn, at 1.7 and 2.6 times the measured."}, "notes": ["BoltzTraP2 interpolated the bands from 2475 irreducible k-points. The sums over the Fermi surface are at 300 K, without spin–orbit coupling. The plasma frequency is Drude's, unscreened. All electrons are taken to have one mean free path λ, which isn't calculated. Correlations that make electrons heavier are left out."], "structure": {"cell": {"a": 3.913, "c": 37.184}, "sites": [["Sn", "3a", 0, 0, 0], ["Sn", "6c", 0, 0, 0.2407], ["S", "6c", 0, 0, 0.1283], ["S", "6c", 0, 0, 0.3748]], "relaxed_in": "r²SCAN+rVV10", "starting_structure": "a calculated one from the Alexandria database"}, "values": {"plasma_frequency_eV": 2.26, "rms_fermi_velocity_1e5_m_per_s": 4.05, "resistivity_times_mean_free_path_1e-16_ohm_m2": 42.4, "lowest_plasma_frequency_eV": 1.52, "highest_plasma_frequency_eV": 2.56, "resistivity_times_mean_free_path_along_best_axis_1e-16_ohm_m2": 33.5, "resistivity_times_mean_free_path_along_worst_axis_1e-16_ohm_m2": 90.5}, "ground_state": {"method": "r²SCAN+rVV10", "program": "dft", "energy_above_hull_meV_per_atom": 97, "magnetic_order": "none"}, "notes_on_the_results": {"notes": ["The plasma frequency is 2.56 eV in the ab plane and 1.52 along c, with a root mean square of 2.26. On their own k-mesh, these sums have 0.28 states per eV and atom at the Fermi level.", "The resistivity times λ is 33.5 × 10⁻¹⁶ Ω m² in the ab plane and 90.5 along c, with a harmonic mean of 42.4."]}, "run_times": {"this_property": ["r²SCAN+rVV10 single point with band energies (7 atoms, 338 k-points, bands at 49 k-points): 9 s on 4 vCPUs (AMD EPYC).", "r²SCAN+rVV10 single point with band energies, 8 runs (7 atoms, 338 k-points): from 6 s (bands at 160 k-points) to 37 s (bands at 2,475 k-points) on 16 vCPUs (AMD EPYC), summing to 1.9 min.", "BoltzTraP2, band interpolation and Boltzmann transport, 5 runs (7 atoms, 3 bands): from 4 s (49 irreducible k-points) to 42 s (2,475 irreducible k-points) on 4 vCPUs (AMD EPYC), summing to 68 s.", "Together these used 36 vCPU-minutes."]}}